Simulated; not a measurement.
{"title": "N in place of Si, by its depth in Si(001)-2×1, with its top layer of As", "sort": "surface segregation", "process": "epitaxy on Si from the vapour, or its doping, pretreatment or contamination", "equation": "N (deep) + Si (shallow) → N (shallow) + Si (deep)", "surface": "Si(001)-2×1, with its top layer of As: rows of dimers, eight to a cell. It is clean.", "series": [{"series": "surface segregation, as the dopant changes (crystal: Si; face: (001)-2×1; cover: none; top layers: with its top layer of As; where the dopant replaces only Si, whose outermost layer is the buried second one)", "what_changes": "the dopant", "here": "N"}, {"series": "surface segregation, as the top layers change (dopant: N; crystal: Si; face: (001)-2×1; cover: none)", "what_changes": "the top layers", "here": "with its top layer of As, where the dopant replaces only Si, whose outermost layer is the buried second one"}], "method": {"slab": "The slab has 14 atomic layers, and was built at the bulk's r²SCAN+rVV10 lattice constants. Its lowest two layers are held, as is the underside's ending of H. The top's reconstruction and cover were chosen, and weren't tested against others. The dopant was relaxed from the lattice's sites, and from those with four neighbours in the lattice also with one bond stretched. No other form, such as an interstitial, was searched for. For this record DFT relaxed all but the 64 held atoms of the slab's 256 (Si₂₀₇As₁₆NH₃₂), in a periodic cell of 15.37 by 15.37 Å at 90° (2.36 nm²) that is 32.5 Å high.", "dft": "Plane-wave PAW DFT in our DFT code, with a cutoff of 510 eV (around which the plane waves fade out), the single k-point (0.25, 0.25), Gaussian smearing of 0.02 eV and a dipole correction. Structures were converged on r²SCAN+rVV10's own forces, to 0.03 eV/Å unless a doubt says otherwise, by our optimiser, in which a learned potential only chooses the next point. Each energy is then a single point with a search for lower electronic states, magnetic ones included. The values in HSE06-D3(BJ), rev-vdW-DF2 and RPBE are such single points on r²SCAN+rVV10's structures, and not those methods' own minima or saddles. RPBE has no dispersion term, so can put a state that dispersion binds, as it does a large adsorbed molecule, far too high.", "search": "Each slab was relaxed by DFT from the built lattice, with no search for rebuilt forms, so a lower form may exist.", "warnings": "The optimiser's points go through the program's interface for dynamics, which can warn of a trajectory's energy whenever the search jumps to an unrelated structure. A real change of electronic state at a given structure shows against its single point, and is then listed as a doubt."}, "known_errors": ["This sort of step missed our check against measurements. Against 6 measured segregation enthalpies on Si(001) and Ge(001), r²SCAN+rVV10 was off by 0.29 eV on average (53% of their mean size), and too low in 4. On the same structures the error was 0.30 eV (53%) in HSE06-D3(BJ), 0.26 eV (47%) in rev-vdW-DF2, 0.28 eV (51%) in RPBE. Of 9 differences over 0.3 eV between those cases, r²SCAN+rVV10 had the right sign in 8, and was off by 0.39 eV (72%) on average. The references are all one laboratory's, from growth that may not have reached equilibrium, and no compound was checked.", "On our structures, mostly of non-metals, VASP's single points repeated 133 of r²SCAN+rVV10's barriers to 0.008 eV on average (1% of their mean size), and 159 reaction energies to 0.012 eV (1%). A finer k-mesh moved such values by under 0.01 eV on average (under 1%), and by 0.17 eV at most.", "Segregation energies can depend more on the k-mesh than that average, where the dopant gives a carrier. A dopant can also give its carrier to the surface's own states, and its energy then needn't have levelled off by the deep reference's layer.", "Energies are electronic ones, extrapolated to no smearing, with no zero-point, thermal or entropy terms and no spin–orbit coupling. They hold for this slab and coverage, and the slab's size wasn't varied for this case."], "doubts": ["Some of these results are doubtful; see the notes after them."], "values": [{"quantity": "segregation energy to the second atomic layer", "definition": "The neutral slab's energy with the N atom there, less that with it in the ninth atomic layer, so it's negative where the shallower site is favoured. There is one N atom to 236 Å² of the face, so neither state is the dilute bulk's. A state whose carrier was spread out was also relaxed from the structure and moments of one in which it's trapped.", "eV": {"r²SCAN+rVV10": 0.13, "HSE06-D3(BJ)": 0.16, "rev-vdW-DF2": 0.1, "RPBE": 0.06}, "agreement": "The slab's 3 methods with dispersion agree on the sign, and span 0.06 eV, or 46% of r²SCAN+rVV10's value. RPBE, without dispersion, has the same sign as r²SCAN+rVV10."}, {"quantity": "segregation energy to the third atomic layer (between the dimer rows)", "definition": "As for the value before, at this site.", "eV": {"r²SCAN+rVV10": 0.29, "HSE06-D3(BJ)": 0.31, "rev-vdW-DF2": 0.25, "RPBE": 0.22}, "agreement": "The slab's 3 methods with dispersion agree on the sign, and span 0.06 eV, or 21% of r²SCAN+rVV10's value. RPBE, without dispersion, has the same sign as r²SCAN+rVV10."}, {"quantity": "segregation energy to the third atomic layer (under a dimer row)", "definition": "As for the value before, at this site.", "eV": {"r²SCAN+rVV10": -0.68, "HSE06-D3(BJ)": -0.71, "rev-vdW-DF2": -0.72, "RPBE": -0.62}, "agreement": "The slab's 3 methods with dispersion agree on the sign, and span 0.04 eV, or 6% of r²SCAN+rVV10's value. RPBE, without dispersion, has the same sign as r²SCAN+rVV10."}, {"quantity": "segregation energy to the fourth atomic layer (between the dimer rows)", "definition": "As for the value before, at this site.", "eV": {"r²SCAN+rVV10": 0.24, "HSE06-D3(BJ)": 0.29, "rev-vdW-DF2": 0.21, "RPBE": 0.19}, "agreement": "The slab's 3 methods with dispersion agree on the sign, and span 0.08 eV, or 33% of r²SCAN+rVV10's value. RPBE, without dispersion, has the same sign as r²SCAN+rVV10."}, {"quantity": "segregation energy to the fourth atomic layer (under a dimer row)", "definition": "As for the value before, at this site.", "eV": {"r²SCAN+rVV10": -0.34, "HSE06-D3(BJ)": -0.33, "rev-vdW-DF2": -0.43, "RPBE": -0.37}, "agreement": "The slab's 3 methods with dispersion agree on the sign, and span 0.10 eV, or 29% of r²SCAN+rVV10's value. RPBE, without dispersion, has the same sign as r²SCAN+rVV10."}, {"quantity": "segregation energy to the sixth atomic layer", "definition": "As for the value before, at this site.", "eV": {"r²SCAN+rVV10": 0.03, "HSE06-D3(BJ)": 0.03, "rev-vdW-DF2": 0.02, "RPBE": 0.03}, "agreement": "The slab's 3 methods with dispersion agree on the sign, and span 0.01 eV."}], "states": {"about": "All of these are r²SCAN+rVV10's, unless a key names another method. An atom's number is its place in the cell, and a bonded neighbour is any atom within about 1.3 times the sum of the covalent radii, which at a saddle can be a mere contact. Bader's charges are left out where their basins were doubtful, and on a slab with covalent bonds between like atoms, where their signs can mislead. Löwdin's are on another scale, and are too positive by the electrons that their orbitals miss, as their mean shows. Atoms' moments are Hirshfeld's. A slab's gap and edges are those of the whole thin slab at its k-points, surface states and underside included, so they aren't the material's own. Those points omit Γ, so they can overstate even the slab's gap, and serve only to compare states. The dipole is the whole cell's, and is positive where its positive end is on top.", "each": [{"state": "N in the second atomic layer", "formula": "Si₂₀₇As₁₆NH₃₂", "forms_relaxed_by_dft": 5, "bonded_neighbours_Å": {"N23": "Si39 1.79, Si38 1.81, As7 1.99"}, "loewdin_charges_e": {"N23": -0.82, "mean of all atoms": 0.04}, "moments_muB": {"cell": 1.0, "As11": 0.64}, "gap_eV": {"r²SCAN+rVV10": 0.91, "HSE06-D3(BJ)": 1.36}, "band_edges_from_the_vacuum_eV": {"r²SCAN+rVV10": {"highest_filled": -5.56, "lowest_empty": -4.65}, "HSE06-D3(BJ)": {"highest_filled": -5.78, "lowest_empty": -4.42}}, "dipole_e_Å": -0.61, "positions_Å": "As7 8.06 4.15 24.20; N23 7.77 5.40 22.68; Si38 6.10 5.65 22.03; Si39 9.29 5.73 21.81"}, {"state": "N in the third atomic layer (between the dimer rows)", "formula": "Si₂₀₇As₁₆NH₃₂", "forms_relaxed_by_dft": 3, "bonded_neighbours_Å": {"N38": "Si22 1.83, Si54 1.84, Si58 1.84"}, "loewdin_charges_e": {"N38": -0.86, "mean of all atoms": 0.04}, "moments_muB": {"cell": 1.0, "Si23": 0.54}, "gap_eV": {"r²SCAN+rVV10": 0.96, "HSE06-D3(BJ)": 1.35}, "band_edges_from_the_vacuum_eV": {"r²SCAN+rVV10": {"highest_filled": -5.66, "lowest_empty": -4.7}, "HSE06-D3(BJ)": {"highest_filled": -5.86, "lowest_empty": -4.51}}, "dipole_e_Å": -0.67, "positions_Å": "Si22 3.86 5.77 22.73; N38 5.29 5.77 21.58; Si54 5.65 4.16 20.74; Si58 5.65 7.37 20.74"}, {"state": "N in the third atomic layer (under a dimer row)", "formula": "Si₂₀₇As₁₆NH₃₂", "forms_relaxed_by_dft": 4, "bonded_neighbours_Å": {"N39": "Si24 1.95, Si23 1.95, Si55 1.96, Si59 1.97"}, "loewdin_charges_e": {"N39": -0.8, "mean of all atoms": 0.04}, "moments_muB": {"cell": 1.0}, "gap_eV": {"r²SCAN+rVV10": 0.23, "HSE06-D3(BJ)": 0.41}, "band_edges_from_the_vacuum_eV": {"r²SCAN+rVV10": {"highest_filled": -4.63, "lowest_empty": -4.4}, "HSE06-D3(BJ)": {"highest_filled": -4.59, "lowest_empty": -4.18}}, "dipole_e_Å": -0.62, "positions_Å": "Si23 8.08 5.76 22.84; Si24 11.14 5.77 22.84; N39 9.61 5.76 21.64; Si55 9.61 4.11 20.58; Si59 9.61 7.42 20.58"}, {"state": "N in the fourth atomic layer (between the dimer rows)", "formula": "Si₂₀₇As₁₆NH₃₂", "forms_relaxed_by_dft": 3, "bonded_neighbours_Å": {"N58": "Si74 1.84, Si75 1.84, Si42 1.85"}, "loewdin_charges_e": {"N58": -0.86, "mean of all atoms": 0.04}, "moments_muB": {"cell": 1.0, "Si38": 0.5}, "gap_eV": {"r²SCAN+rVV10": 0.87, "HSE06-D3(BJ)": 1.22}, "band_edges_from_the_vacuum_eV": {"r²SCAN+rVV10": {"highest_filled": -5.53, "lowest_empty": -4.66}, "HSE06-D3(BJ)": {"highest_filled": -5.69, "lowest_empty": -4.48}}, "dipole_e_Å": -0.67, "positions_Å": "Si42 5.77 9.32 21.61; N58 5.77 8.12 20.21; Si74 4.21 7.80 19.27; Si75 7.32 7.80 19.27"}, {"state": "N in the fourth atomic layer (under a dimer row)", "formula": "Si₂₀₇As₁₆NH₃₂", "forms_relaxed_by_dft": 4, "bonded_neighbours_Å": {"N59": "Si43 1.96, Si39 1.96, Si75 2.00, Si76 2.01"}, "loewdin_charges_e": {"N59": -0.79, "mean of all atoms": 0.04}, "moments_muB": {"cell": 1.0}, "gap_eV": {"r²SCAN+rVV10": 0.24, "HSE06-D3(BJ)": 0.44}, "band_edges_from_the_vacuum_eV": {"r²SCAN+rVV10": {"highest_filled": -4.83, "lowest_empty": -4.59}, "HSE06-D3(BJ)": {"highest_filled": -4.8, "lowest_empty": -4.36}}, "dipole_e_Å": -0.65, "positions_Å": "Si39 9.61 6.05 21.46; Si43 9.61 9.33 21.46; N59 9.60 7.69 20.39; Si75 7.88 7.69 19.36; Si76 11.34 7.69 19.36"}, {"state": "N in the sixth atomic layer", "formula": "Si₂₀₇As₁₆NH₃₂", "forms_relaxed_by_dft": 3, "bonded_neighbours_Å": {"N87": "Si71 1.84, Si102 1.84, Si103 1.85"}, "loewdin_charges_e": {"N87": -0.86, "mean of all atoms": 0.04}, "moments_muB": {"cell": 1.0, "Si75": 0.46}, "gap_eV": {"r²SCAN+rVV10": 0.84, "HSE06-D3(BJ)": 1.17}, "band_edges_from_the_vacuum_eV": {"r²SCAN+rVV10": {"highest_filled": -5.48, "lowest_empty": -4.64}, "HSE06-D3(BJ)": {"highest_filled": -5.62, "lowest_empty": -4.45}}, "dipole_e_Å": -0.67, "positions_Å": "Si71 7.66 4.09 18.82; N87 7.68 5.34 17.47; Si102 6.11 5.67 16.58; Si103 9.29 5.65 16.61"}, {"state": "N in the ninth atomic layer", "formula": "Si₂₀₇As₁₆NH₃₂", "forms_relaxed_by_dft": 3, "bonded_neighbours_Å": {"N139": "Si122 1.84, Si151 1.84, Si155 1.84"}, "loewdin_charges_e": {"N139": -0.86, "mean of all atoms": 0.04}, "moments_muB": {"cell": 1.0, "Si123": 0.47}, "gap_eV": {"r²SCAN+rVV10": 0.85, "HSE06-D3(BJ)": 1.17}, "band_edges_from_the_vacuum_eV": {"r²SCAN+rVV10": {"highest_filled": -5.5, "lowest_empty": -4.65}, "HSE06-D3(BJ)": {"highest_filled": -5.63, "lowest_empty": -4.45}}, "dipole_e_Å": -0.68, "positions_Å": "Si122 6.03 7.69 14.73; N139 7.28 7.69 13.38; Si151 7.59 6.09 12.51; Si155 7.59 9.28 12.51"}]}, "notes_on_the_results": {"doubts": ["As DFT relaxed the state “N in the second atomic layer”, As11–N23 parted.", "The slab is bonded otherwise in the state “N in the second atomic layer” than in “N in the ninth atomic layer” (Si123–Si139 formed, and As11–N23 parted), so the energy between them includes that rebuilding.", "The slab is bonded otherwise in the state “N in the third atomic layer (between the dimer rows)” than in “N in the ninth atomic layer” (Si123–Si139 formed, and Si23–N38 parted), so the energy between them includes that rebuilding.", "The slab is bonded otherwise in the state “N in the third atomic layer (under a dimer row)” than in “N in the ninth atomic layer” (Si123–Si139 formed), so the energy between them includes that rebuilding.", "The slab is bonded otherwise in the state “N in the fourth atomic layer (between the dimer rows)” than in “N in the ninth atomic layer” (Si123–Si139 formed, and Si38–N58 parted), so the energy between them includes that rebuilding.", "The slab is bonded otherwise in the state “N in the fourth atomic layer (under a dimer row)” than in “N in the ninth atomic layer” (Si123–Si139 formed), so the energy between them includes that rebuilding.", "The slab is bonded otherwise in the state “N in the sixth atomic layer” than in “N in the ninth atomic layer” (Si123–Si139 formed, and Si75–N87 parted), so the energy between them includes that rebuilding.", "In the state “N in the third atomic layer (between the dimer rows)”, Si23–N38 has opened to 3.38 Å, so the dopant doesn't have all of that site's bonds."]}, "run_times": ["a run of our DFT code that needed more memory, 24 runs (256 atoms): 335 to 4,080 s each on 16 vCPUs (AMD EPYC, Intel Xeon).", "r²SCAN+rVV10 relaxation in our DFT code, with the learned potential PET-MAD choosing the steps, 24 runs (256 atoms): 440 to 2,302 s each on 32 vCPUs (AMD EPYC, Intel Xeon).", "r²SCAN+rVV10 single point in our DFT code, with a search for lower electronic states, 25 runs (256 atoms): 328 to 1,373 s each on 16 vCPUs (AMD EPYC, AMD EPYC 9755, Intel Xeon, Intel Xeon 6975P-C, Intel Xeon Platinum 8488C).", "r²SCAN+rVV10 relaxation in our DFT code, with the learned potential PET-MAD choosing the steps (256 atoms): 1,734 s on 16 vCPUs (Intel Xeon).", "rev-vdW-DF2 single point in our DFT code, with a search for lower electronic states, 7 runs (256 atoms): 265 to 1,531 s each on 16 vCPUs (AMD EPYC, Intel Xeon).", "RPBE single point in our DFT code, with a search for lower electronic states, 7 runs (256 atoms): 205 to 1,234 s each on 16 vCPUs (AMD EPYC, Intel Xeon).", "HSE06-D3(BJ) single point in our DFT code, with a search for lower electronic states, 7 runs (256 atoms): 37 to 42 s each on one H100."]}